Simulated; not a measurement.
{"formula": "CH7ClCuN2O6", "space_group": "Pnma", "property": "refractive index and optical absorption", "method": {"name": "r²SCAN+rVV10 by independent particles, moved to HSE06's gap, without excitons, local fields, phonons or spin–orbit coupling", "program": "dft", "known_error": "We have no test on magnets, and in our tests on 54 other crystals with direct gaps over 1.2 eV, it missed the refractive index measured below the gap by 3% on average."}, "notes": ["The onsets share the error of HSE06's gap. In our tests on nine magnetic oxides of copper, HSE06's gap was always wider than the measured one, by 1.4 eV on average.", "The remaining notes are on the crystal's structure and ground state.", "Without a U, the gap in r²SCAN+rVV10 of a compound with moments on an open d shell can be several times too narrow.", "r²SCAN+rVV10 can choose the wrong magnetic order, or give one to a crystal that really has none."], "caution": "Some of these results are doubtful; see the notes after them.", "values": {"refractive_index_at_long_wavelengths": 1.59, "electronic_permittivity": 2.53, "refractive_index_at_589_nm": 1.61, "refractive_index_at_589_nm_by_polarisation": {"along a": 1.61, "along b": 1.58, "along c": 1.63}, "birefringence_at_long_wavelengths": 0.053, "birefringence_at_589_nm": 0.056, "abbe_number": 48, "onset_of_direct_absorption_at_1_per_μm_eV": 4.24, "onset_above_band_gap_eV": 0.11, "onset_of_direct_absorption_at_10_per_μm_eV": 4.25, "direct_absorption_at_589_nm_per_μm": 0, "efficiency_of_an_ideal_solar_cell_0.5_μm_thick_by_direct_absorption_percent": 0.0}, "structure": {"cell": {"a": 7.299, "b": 7.691, "c": 12.208}, "sites": [["Cu", "4c", 0.179, 0.25, 0.1386], ["C", "4c", 0.3188, 0.25, 0.3533], ["O", "4c", 0.3726, 0.25, 0.2549], ["O", "4c", 0.4258, 0.25, 0.0004], ["O", "4c", 0.4288, 0.25, 0.433], ["O", "4c", 0.4916, 0.25, 0.8104], ["O", "8d", 0.2339, 0.0962, 0.8774], ["N", "8d", 0.1814, 0.5055, 0.1305], ["H", "4c", 0.1717, 0.25, 0.3715], ["H", "8d", 0.0795, 0.5597, 0.1761], ["H", "8d", 0.162, 0.548, 0.0522], ["H", "8d", 0.1988, 0.0573, 0.6578], ["Cl", "4c", 0.3447, 0.25, 0.8916]], "relaxed_in": "r²SCAN+rVV10", "starting_structure": "a measured one from the Crystallography Open Database"}, "ground_state": {"method": "r²SCAN+rVV10", "program": "dft", "energy_above_hull_meV_per_atom": 464, "magnetic_order": "antiferromagnetic"}, "notes_on_the_results": {"notes": ["Every transition is moved up by 2.32 eV, which makes the least direct gap 4.24 eV, as in HSE06. The band gap in HSE06 is 4.13 eV, and without phonons nothing is absorbed between the two.", "The transition across r²SCAN+rVV10's least direct gap, at Γ, is weak: its Kane energy 2|p|²/m is 0.03 eV, as a mean over polarisations (0.04 along a, 0.00 along b and 0.06 along c). That is summed over the 2 transitions within about 0.03 eV of the lowest. No transition at that point up to 3.0 eV higher has a mean Kane energy of 1 eV. But absorption is strong just above that gap, so the transition across the least direct gap doesn't describe the edge.", "Up to 11 eV, the mean ε₂, smoothed by 0.1 eV, has 5 peaks, of which the lowest in energy and the most prominent are 0.59 at 4.7 eV, 1.3 at 6.6 eV, 0.75 at 7.4 eV and 1.1 at 8.7 eV.", "The shift exceeds the gap that it corrects, so the strength of the absorption near the edge is uncertain. Where that absorption is strong, the index is uncertain too, even at long wavelengths. In a magnet one shift for all transitions is crude, and those within an ion's own shell, which colour many such crystals, are missing. Local fields would lower the index and the absorption most for light polarised perpendicular to its chains."]}, "run_times": {"this_property": ["HSE06 single point with band energies (72 atoms, 18 k-points, bands at 6 k-points, spin-polarised): 2.1 min on 32 vCPUs (AMD EPYC).", "r²SCAN+rVV10 single point with independent-particle optics (72 atoms, 75 k-points, 335 bands, k·p interpolation between the k-points, spin-polarised): 3.3 min on 16 vCPUs (AMD EPYC).", "r²SCAN+rVV10 single point with independent-particle optics (72 atoms, 75 k-points, 1 k-point for the optics, 92 empty bands, spin-polarised): 3.0 min on 16 vCPUs (AMD EPYC).", "Together these used 2.8 vCPU-hours."]}}